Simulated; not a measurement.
{"formula": "DyFe4Si2", "space_group": "Pnnm", "property": "plasma frequency and Fermi velocity", "method": {"name": "r²SCAN", "program": "Our DFT code and BoltzTraP2 26.3.1", "known_error": "In our tests on 28 metals, its plasma frequencies missed the measured ones by 13% in the median and were mostly too high, most of all in the magnets Fe and FeSn, at 1.7 and 2.6 times the measured."}, "notes": ["BoltzTraP2 interpolated the bands from 1176 irreducible k-points. The sums over the Fermi surface are at 300 K, without spin–orbit coupling. The plasma frequency is Drude's, unscreened. All electrons are taken to have one mean free path λ, which isn't calculated. Correlations that make electrons heavier are left out.", "These are the figures of the magnetic order that is given, and can change much with that order.", "The remaining notes are on the crystal's structure and ground state.", "Dy is calculated as trivalent, with its 4f electrons held in the core, so their moment and levels are left out. Its PAW file is pslibrary's, regenerated with an added f projector that was set by agreement with VASP.", "r²SCAN puts the magnetic metals Cr, Fe and Co too low in energy beside many of their compounds, so one that has been made can seem unstable, most of all where that element is among its competing phases.", "r²SCAN can give a metal moments that are too large, or that the real one lacks, and can choose the wrong order."], "structure": {"cell": {"a": 6.508, "b": 7.614, "c": 4.002}, "sites": [["Dy", "2a", 0, 0, 0], ["Fe", "4g", 0.1474, 0.377, 0], ["Fe", "4g", 0.4428, 0.1517, 0], ["Si", "4g", 0.2457, 0.6843, 0]], "relaxed_in": "r²SCAN", "starting_structure": "a calculated one from the Materials Project"}, "values": {"plasma_frequency_eV": 3.09, "rms_fermi_velocity_1e5_m_per_s": 3.58, "resistivity_times_mean_free_path_1e-16_ohm_m2": 20.4, "lowest_plasma_frequency_eV": 2.7, "highest_plasma_frequency_eV": 3.38, "resistivity_times_mean_free_path_along_best_axis_1e-16_ohm_m2": 18.5, "resistivity_times_mean_free_path_along_worst_axis_1e-16_ohm_m2": 22.3, "spin_polarisation_of_current_percent": 67}, "ground_state": {"method": "r²SCAN", "program": "our DFT code", "energy_above_hull_meV_per_atom": 21, "magnetic_order_without_4f_moments": "ferromagnetic", "kind_of_order_is_decided_in_this_method": false}, "notes_on_the_results": {"notes": ["The plasma frequency is 3.38 eV along c, 3.15 along a and 2.70 along b, with a root mean square of 3.09.", "The resistivity times λ is 18.5 × 10⁻¹⁶ Ω m² along c, 20.8 along a and 22.3 along b, with a harmonic mean of 20.4.", "The mean plasma frequency is 2.82 eV for the majority spin and 1.26 eV for the minority spin, which add in squares. In these sums the two spins have 0.26 and 0.15 states per eV and atom, with root-mean-square velocities of 4.09 and 2.43 × 10⁵ m/s. With one relaxation time, the current's spin polarisation is 67%, in favour of the majority spin.", "The remaining notes are on the crystal's structure and ground state.", "The crystal's relaxation began in space group P4_2/mnm with 14 atoms in the primitive cell, and didn't keep that symmetry."]}, "run_times": {"this_property": ["Our DFT code, r²SCAN single point with band energies, 10 runs (14 atoms, 448 k-points, spin-polarised): from 34 s (bands at 75 k-points) to 61 s (bands at 320 k-points) on 16 vCPUs (AMD EPYC), summing to 7.6 min.", "BoltzTraP2, band interpolation and Boltzmann transport, 4 runs (14 atoms, 18 bands): from 3 s (75 irreducible k-points) to 13 s (1,176 irreducible k-points) on 4 vCPUs (AMD EPYC), summing to 24 s.", "Together these used 2.0 vCPU-hours."]}}